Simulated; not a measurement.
{"material": "amorphous Si₂₉B₂₇Al₂₅Ge₁₉ oxide", "family": "silicate glasses and oxynitrides", "design": {"base": "B", "second": "Al", "second_percent": 25, "third": "Ge", "third_percent": 19, "fourth": "Si", "fourth_percent": 29, "nitrogen": 0}, "nominal_atomic_percent": {"Al": 9.12, "B": 9.85, "Ge": 6.93, "O": 63.5, "Si": 10.58}, "method": "One cell of this glass, which learned potentials quenched from the melt and DFT then relaxed. One cell's values scatter about the glass's. Springs kept the hot anions from pairing. So fast a quench leaves more disorder than a real glass has, and the composition may really crystallise or unmix. VASP then calculated the cells in r²SCAN+rVV10 at one k-point, without spin. A cell counts as relaxed if no force is over 0.15 eV/Å. A learned potential proposes how the ions follow a strain or a field, and directions in which it slides are pinned. That can leave one cell's modulus a fifth too high. The moduli are Voigt's averages, an upper bound. Neighbours are counted within 1.32 times the cation's usual distance to its three nearest anions, and their means are over the cations. The mean bond length averages each kind of bond's median. The formation energy is from the elements' crystals and molecules, whose runs had their own cutoff and k-meshes, with no correction. The electrons' responses are plain r²SCAN's. The spectrum is of independent electrons on a finer mesh, with the empty bands raised by HSE06's shift. Tauc's line is fitted where α is 30,000 to 200,000 per cm, and no gap is given where it ends well below the cells' lowest transitions. The index is at 633 nm, from ε∞ in a finite field, with that spectrum's dispersion.", "check_against_measurements": {"summary": "Against measurements on dense films and bulk glasses of oxides and oxynitrides, this method's mean error, and its root-mean-square error in a change, were: density 1% low and 5% (45 cases); Young's modulus 18% low and 21% (29 cases); index 1% high and 3% (34 cases); dielectric constant κ 3% low and 37% (76 cases); Tauc gap 13% low and 23% (31 cases, and 1 with no value). Over amorphous materials of all sorts, they were 1% high and 2% for 50 bond lengths, and 1% high and 13% for 53 coordination numbers. No formation energy or thermal conductivity was compared.", "properties": {"density": {"bar": "met", "least_change_taken_as_resolved": "12%"}, "Young's modulus": {"bar": "missed, with an error in a change of 21% (23% among films), against a bar of 11% and 64% for predicting no change", "least_change_taken_as_resolved": "26%"}, "refractive index": {"bar": "missed, with an error in a change of 4.1% among films, against a bar of 3.5% and 19% for predicting no change", "least_change_taken_as_resolved": "7%"}, "dielectric constant κ": {"bar": "missed, with an error in a change of 37% (45% among films), against a bar of 15% and 90% for predicting no change", "least_change_taken_as_resolved": "57%"}, "Tauc gap": {"bar": "missed, with an error in a change of 23%, against a bar of 9% and 39% for predicting no change", "least_change_taken_as_resolved": "26%"}, "mean bond length": {"bar": "missed, with an error in a change of 2.7% among films, against a bar of 2% and 22% for predicting no change", "least_change_taken_as_resolved": "4%"}, "mean coordination number": {"bar": "missed, with an error in a change of 13% (15% among films), against a bar of 10% and 69% for predicting no change", "least_change_taken_as_resolved": "17%"}}}, "atoms_in_the_cell": {"Al": 9, "B": 9, "Ge": 7, "O": 63, "Si": 11}, "density_g_per_cm3": 2.62, "youngs_modulus_gpa": 61.035, "mean_coordination": 3.861, "mean_bond_length_angstrom": 1.642, "formation_energy_ev_per_atom": -2.616, "bulk_modulus_gpa": 40.985, "shear_modulus_gpa": 24.379, "failures": [], "structure_from_the_learned_potential": {"cubic_cell_side_angstrom": 11.121, "positions_angstrom": {"Al": [[4.16, 9.683, 9.61], [2.431, 0.177, 11.041], [9.593, 5.543, 2.316], [3.729, 4.535, 8.33], [8.899, 5.612, 5.707], [6.951, 6.702, 0.904], [5.41, 9.39, 7.017], [7.897, 1.648, 3.396], [9.822, 0.855, 7.905]], "B": [[6.195, 3.056, 9.005], [8.996, 8.623, 1.24], [1.04, 10.97, 2.251], [3.232, 3.846, 1.594], [5.574, 5.312, 9.807], [10.13, 3.063, 3.486], [3.323, 0.212, 6.382], [3.698, 9.161, 3.403], [3.235, 0.35, 3.283]], "Ge": [[1.308, 10.174, 8.143], [8.005, 0.104, 6.026], [6.89, 4.718, 3.479], [10.71, 5.18, 10.488], [4.895, 9.234, 0.95], [1.091, 6.801, 7.846], [0.336, 6.689, 4.682]], "O": [[7.314, 3.561, 8.483], [5.43, 5.678, 3.673], [9.203, 4.772, 9.727], [5.709, 10.235, 8.671], [2.402, 3.657, 2.659], [4.536, 3.444, 1.75], [6.348, 9.998, 1.519], [8.534, 7.282, 6.052], [4.392, 1.068, 2.998], [7.739, 5.655, 2.187], [2.355, 3.899, 5.351], [6.611, 2.97, 3.028], [9.688, 0.277, 6.252], [3.26, 1.521, 5.969], [8.948, 9.968, 1.039], [0.4, 3.662, 10.742], [2.445, 10.37, 9.488], [11.04, 11.035, 8.661], [4.758, 6.038, 8.897], [6.869, 7.904, 4.093], [8.228, 7.773, 0.548], [4.147, 10.714, 0.031], [9.83, 8.19, 2.278], [7.861, 0.45, 7.893], [3.789, 8.678, 8.193], [7.143, 9.583, 6.173], [7.765, 1.017, 1.819], [0.317, 6.246, 6.373], [2.355, 3.862, 9.013], [5.846, 1.746, 9.072], [2.023, 0.703, 2.812], [4.507, 10.699, 6.395], [9.58, 3.829, 2.51], [9.02, 9.404, 4.426], [0.551, 6.19, 9.358], [3.535, 9.111, 2.048], [6.36, 5.738, 10.735], [2.339, 1.857, 10.804], [7.717, 4.606, 4.936], [2.853, 6.289, 7.537], [4.66, 3.179, 4.488], [2.831, 4.334, 0.404], [0.206, 3.406, 4.079], [3.368, 10.308, 4.03], [0.894, 8.507, 7.828], [9.908, 6.003, 4.131], [11.106, 10.541, 3.034], [2.112, 10.778, 6.737], [5.64, 7.487, 1.834], [1.192, 10.655, 0.966], [7.126, 0.853, 4.78], [5.238, 3.966, 9.529], [4.825, 8.354, 10.589], [10.46, 5.966, 0.879], [7.389, 0.117, 10.468], [1.502, 5.791, 3.778], [5.394, 7.596, 6.778], [9.721, 2.468, 8.423], [9.467, 2.002, 3.956], [9.278, 4.708, 7.096], [4.396, 3.762, 6.978], [0.379, 8.375, 4.331], [4.256, 8.095, 4.069]], "Si": [[4.232, 7.199, 7.805], [1.6, 4.161, 3.956], [1.967, 3.367, 10.488], [5.519, 7.285, 3.457], [6.695, 0.365, 9.057], [7.916, 8.441, 5.185], [4.954, 2.576, 3.049], [7.592, 10.858, 0.921], [10.361, 9.193, 3.48], [3.67, 3.05, 5.754], [8.939, 3.862, 8.394]]}}, "structure_relaxed_by_dft": {"cubic_cell_side_angstrom": 11.113, "positions_angstrom": {"Al": [[4.158, 9.67, 9.604], [2.432, 0.174, 11.022], [9.575, 5.54, 2.321], [3.714, 4.531, 8.321], [8.902, 5.613, 5.713], [6.942, 6.699, 0.906], [5.41, 9.378, 7.014], [7.896, 1.655, 3.396], [9.812, 0.845, 7.901]], "B": [[6.178, 3.049, 9.002], [8.993, 8.619, 1.236], [1.032, 10.983, 2.244], [3.238, 3.852, 1.584], [5.569, 5.306, 9.803], [10.13, 3.065, 3.494], [3.329, 0.198, 6.351], [3.696, 9.17, 3.419], [3.226, 0.367, 3.283]], "Ge": [[1.313, 10.156, 8.122], [7.998, 0.103, 6.019], [6.877, 4.722, 3.49], [10.699, 5.175, 10.491], [4.894, 9.225, 0.955], [1.086, 6.778, 7.838], [0.337, 6.688, 4.671]], "O": [[7.301, 3.56, 8.496], [5.408, 5.675, 3.685], [9.192, 4.766, 9.728], [5.7, 10.223, 8.662], [2.401, 3.668, 2.644], [4.544, 3.454, 1.754], [6.353, 9.993, 1.52], [8.549, 7.285, 6.059], [4.39, 1.074, 2.985], [7.725, 5.651, 2.189], [2.373, 3.907, 5.339], [6.62, 2.972, 3.026], [9.684, 0.268, 6.246], [3.254, 1.51, 5.928], [8.948, 9.967, 1.025], [0.399, 3.657, 10.757], [2.452, 10.362, 9.468], [11.034, 11.014, 8.647], [4.762, 6.03, 8.88], [6.874, 7.881, 4.096], [8.217, 7.767, 0.551], [4.143, 10.7, 0.032], [9.824, 8.193, 2.285], [7.853, 0.445, 7.887], [3.79, 8.659, 8.186], [7.132, 9.574, 6.168], [7.765, 1.024, 1.822], [0.311, 6.225, 6.361], [2.333, 3.857, 8.996], [5.829, 1.736, 9.058], [2.014, 0.725, 2.811], [4.52, 10.687, 6.382], [9.577, 3.83, 2.515], [9.003, 9.408, 4.419], [0.557, 6.186, 9.364], [3.538, 9.123, 2.064], [6.351, 5.733, 10.734], [2.342, 1.855, 10.79], [7.711, 4.615, 4.946], [2.853, 6.259, 7.534], [4.676, 3.174, 4.488], [2.842, 4.333, 0.385], [0.214, 3.422, 4.084], [3.352, 10.321, 4.04], [0.893, 8.486, 7.811], [9.895, 5.999, 4.126], [11.09, 10.548, 3.031], [2.115, 10.75, 6.709], [5.636, 7.485, 1.843], [1.191, 10.66, 0.959], [7.116, 0.867, 4.778], [5.219, 3.959, 9.527], [4.828, 8.342, 10.581], [10.442, 5.968, 0.885], [7.382, 0.125, 10.461], [1.514, 5.803, 3.768], [5.395, 7.582, 6.756], [9.706, 2.456, 8.426], [9.465, 2.001, 3.965], [9.266, 4.7, 7.1], [4.394, 3.731, 6.989], [0.374, 8.378, 4.334], [4.259, 8.104, 4.089]], "Si": [[4.232, 7.181, 7.788], [1.61, 4.168, 3.947], [1.964, 3.364, 10.478], [5.511, 7.282, 3.468], [6.685, 0.359, 9.05], [7.913, 8.436, 5.187], [4.966, 2.574, 3.046], [7.593, 10.857, 0.92], [10.353, 9.202, 3.483], [3.675, 3.04, 5.747], [8.925, 3.852, 8.397]]}}, "run_times": ["melt and quench on the learned potential PET-MAD-S 1.6 (with VASP's single points, to correct its pressure), 6 runs (99 to 104 atoms): 5,279 to 10,149 s each on 4 vCPUs (AMD EPYC, Intel Xeon).", "r²SCAN+rVV10 relaxation in VASP, 5 runs (99 to 101 atoms): 546 to 23,187 s each on 16 vCPUs (AMD EPYC).", "r²SCAN response to a field in VASP, 3 runs (99 to 101 atoms): 767 to 1,863 s each on 16 vCPUs (AMD EPYC, Intel Xeon).", "r²SCAN response to a field in VASP (again, by damped steps, as the Born charges had missed their sum rule) (99 atoms): 2,318 s on 16 vCPUs (AMD EPYC).", "r²SCAN+rVV10 force constants in VASP, 3 runs (99 to 101 atoms): 809 to 1,141 s each on 16 vCPUs (AMD EPYC).", "r²SCAN+rVV10 elastic constants in VASP, 4 runs (99 to 101 atoms): 1,269 to 2,260 s each on 16 vCPUs (AMD EPYC, Intel Xeon).", "HSE06 levels in VASP, 3 runs (99 to 101 atoms): 112 to 203 s each on 16 vCPUs (AMD EPYC).", "r²SCAN optical spectrum in VASP, 3 runs (99 to 101 atoms): 534 to 827 s each on 16 vCPUs (AMD EPYC).", "r²SCAN+rVV10 relaxation in VASP, with no result as it passed its time limit: 39,604 s on 16 vCPUs (AMD EPYC)."]}